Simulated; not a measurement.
{"formula": "GdCuSi2", "space_group": "Cmcm", "property": "magnetic ground state among collinear orders", "method": {"name": "r²SCAN", "program": "dft", "known_error": "On compounds whose moments are Gd's in our tests, it told rightly whether a magnet has a net moment or is an antiferromagnet in 74 of 88, and gave a net moment to 14 of the 68 antiferromagnets. Its competing phases and elements may have used any of our builds. Put on one zero, their energies agreed within 0.13 meV per atom in nine of ten, but about one magnetic run in fifty ended in another state."}, "notes": ["The moments are spins alone, and a site's is that within a sphere whose radius is about 0.4 of its atom's shortest bond.", "r²SCAN can choose the wrong magnetic order in a metal."], "caution": "Some of these results are doubtful; see the notes after them.", "values": {"magnetic_order": "antiferromagnetic", "kind_of_order_is_decided_in_this_method": true, "net_moment_μB_per_formula_unit": 0.0, "site_moments_μB": {"Gd": [7.08, -7.08]}, "list_of_orders": [{"order": "the ground state's order (spins opposed in none of the Gd–Gd pairs at 3.97 Å, half at 4.04 Å, all at 5.66 Å, half at 5.69 Å and all at 5.72 Å)", "energy_meV_per_magnetic_atom": -20}, {"order": "spins opposed in all of the Gd–Gd pairs at 3.97 Å, none at 4.04 Å, all at 5.66 Å, none at 5.69 Å and none at 5.72 Å", "energy_meV_per_magnetic_atom": -11.7}, {"order": "spins opposed in half of the Gd–Gd pairs at 3.97 Å, half at 4.04 Å, half at 5.66 Å, half at 5.69 Å and all at 5.72 Å", "energy_meV_per_magnetic_atom": -11.3}, {"order": "spins opposed in all of the Gd–Gd pairs at 3.97 Å, half at 4.04 Å, none at 5.66 Å, half at 5.69 Å and all at 5.72 Å", "energy_meV_per_magnetic_atom": -9.4}, {"order": "parallel spins", "energy_meV_per_magnetic_atom": 0}]}, "structure": {"cell": {"a": 4.045, "b": 16.658, "c": 4.044}, "sites": [["Gd", "4c", 0, 0.1025, 0.25], ["Cu", "4c", 0, 0.7508, 0.25], ["Si", "4c", 0, 0.3247, 0.25], ["Si", "4c", 0, 0.4648, 0.25]], "relaxed_in": "r²SCAN", "starting_structure": "a calculated one from the Alexandria database"}, "ground_state": {"method": "r²SCAN", "program": "dft", "energy_above_hull_meV_per_atom": 20}, "notes_on_the_results": {"notes": ["By their coarse meshes of k-points, the list's energies can be several meV off.", "Spins are parallel out to 3.97 Å, and opposed in half of the Gd–Gd pairs at 4.04 Å and in all at 5.67 Å.", "This is the lowest state found from eight collinear starts. The list's distances and energies, per Gd, are from rougher runs with fewer k-points, on the structure relaxed from parallel spins. With the two compared states relaxed and with the full k-points, this state lies 20 meV per Gd below parallel spins. The list leaves out further states, from −8.1 up."]}}